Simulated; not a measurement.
{"formula": "Pr2O2S", "space_group": "P-3m1", "property": "quasiparticle band gap", "method": {"name": "G₀W₀ from r²SCAN, without phonons or spin–orbit coupling", "program": "our DFT code", "known_error": "In our tests on five crystals with 4f electrons in the core, to which it gave 4 to 7 eV, G₀W₀ from r²SCAN lay 0.4 to 2.2 eV above the measured gap, mostly an edge of absorption, which real 4f levels can lower."}, "notes": ["The 4f electrons of Pr are held in the core, so this is the gap between the other bands, and any 4f level inside it is missed. There is no harder PAW file with that core, so every run has the usual one for Pr.", "Excitons absorb light below this gap: by some tens of meV in a covalent semiconductor, by up to several tenths of an eV in an oxide, and by 1 to 4 eV where molecular ions or separate groups, such as NO₂⁻ or VO₄³⁻, hold them.", "Our DFT code gives the quasiparticle levels, and our own scripts extrapolate them in plane waves and k-points and interpolate them onto a denser mesh of k-points.", "The remaining notes are on the crystal's structure and ground state.", "Pr is calculated as trivalent, with its 4f electrons held in the core, so their moment and levels are left out. Its PAW file is pslibrary's, regenerated with an added f projector that was set by agreement with VASP.", "Pr's filled 4f level can really lie above the anions' bands, and narrow the gap greatly. Pr₂O₃'s measured optical gap is 3.9 eV (quoted by Boust et al., arXiv:2110.00400), while in our test HSE06 gave 5.3 with Pr's 4f shell frozen."], "structure": {"cell": {"a": 4.014, "c": 6.896}, "sites": [["Pr", "2d", "1/3", "2/3", 0.2803], ["O", "2d", "1/3", "2/3", 0.629], ["S", "1a", 0, 0, 0]], "relaxed_in": "r²SCAN", "starting_structure": "a calculated one from the Materials Project"}, "values": {"band_gap_eV": 4.63, "gap_type": "indirect", "valence_top_at": "A", "conduction_bottom_at": "K", "least_direct_gap_eV": 5.02, "least_direct_gap_at": "Γ", "numerical_error_eV": 0.07, "quasiparticle_weight_at_valence_top": 0.78, "quasiparticle_weight_at_conduction_bottom": 0.83, "gap_between_the_same_states_in_r²SCAN_eV": 3.2, "gap_between_the_same_states_with_bare_exchange_eV": 10.5}, "ground_state": {"method": "r²SCAN", "program": "our DFT code", "energy_above_hull_meV_per_atom": 0, "band_gap_eV": 3.2, "magnetic_order_without_4f_moments": "none"}, "notes_on_the_results": {"notes": ["On 72 k-points, with the screening and the empty bands cut off at 100 eV, G₀W₀'s gap is an unconverged 4.44 eV. Extrapolating the mesh, from 24 and 72 points, changes that by 0.00 eV. Extrapolating the basis, by runs with harder PAW files and cutoffs of up to 400 eV on a coarser mesh, and by a remainder that is fitted to higher cutoffs in small cells, changes it by +0.18 eV. The numerical error is about ±0.07 eV, mostly from the basis."]}, "run_times": {"this_property": ["Our DFT code, G₀W₀@r²SCAN quasiparticle energies with their ground state, 5 runs (5 atoms): from 7 s (2×2×2 k-mesh, 238 bands, 100 eV screening cutoff) to 31 s (2×2×2 k-mesh, 936 bands, 260 eV screening cutoff) on 4 vCPUs (Intel Xeon), summing to 82 s.", "Our DFT code, G₀W₀@r²SCAN quasiparticle energies with their ground state (5 atoms, 2×2×2 k-mesh, 1,768 bands, 400 eV screening cutoff): 37 s on 16 vCPUs (Intel Xeon).", "Our DFT code, r²SCAN single point with band energies (5 atoms, 144 k-points, bands at 9 k-points): 5 s on 4 vCPUs (Intel Xeon).", "Together these used 16 vCPU-minutes."]}}